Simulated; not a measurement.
{"material": "amorphous Si₅₄Y₄₀B₆ oxide", "nominal_atomic_percent": {"B": 2.17, "O": 63.9, "Si": 19.49, "Y": 14.44}, "how_its_cells_were_made": "The learned potential PET-MAD-S 1.6 cooled 6 melts of about 97 atoms (starting temperature 3800 to 4500 K) at 110 to 120 K/ps, with its pressure corrected to DFT's, to 45% of their starting temperature, and then to 300 K in a few ps. VASP, in r²SCAN+rVV10 without spin, then relaxed each glass's atoms and volume at 0 K. Springs kept the hot anions from pairing. So fast a quench leaves more disorder than a real glass has, and the composition may really crystallise or unmix.", "cell": "Number 6 of 6. One cell's values scatter about the glass's.", "atoms_in_the_cell": {"B": 2, "O": 62, "Si": 19, "Y": 14}, "structure": {"method": "A learned potential's quench, last relaxed in r²SCAN+rVV10 by our DFT code.", "cubic_cell_side_angstrom": 11.081, "positions_angstrom": {"B": [[3.56, 6.64, 2.9], [10.18, 3.29, 6.31]], "O": [[1.45, 8.55, 9.2], [10.18, 9.53, 1.88], [2.33, 2.28, 0.22], [9.31, 1.16, 1.68], [7.97, 9.67, 8.39], [2.84, 3.6, 2.54], [5.83, 0.07, 4.3], [8.82, 1.16, 8.48], [6.71, 0.75, 0.53], [3.51, 2.49, 7.35], [1.89, 6.01, 8.51], [7.25, 5.65, 4.5], [5.13, 2.91, 5.3], [5.68, 7.5, 6.26], [2.65, 1.9, 4.85], [9.34, 4.22, 0.35], [10.79, 4.02, 2.52], [7.54, 5.47, 1.8], [6.78, 8.57, 11.04], [10.84, 2.05, 10.78], [0.72, 5.92, 5.61], [7.56, 8.91, 2.94], [7.07, 0.9, 6.51], [2.23, 10.46, 4.76], [9.74, 7.73, 5.97], [10.8, 10.55, 5.48], [4.34, 6.5, 1.76], [7.45, 9.53, 5.5], [9.25, 10.82, 10.51], [4.96, 5.41, 7.61], [6.47, 7.37, 8.62], [1.33, 11.04, 9.94], [1.97, 9.83, 1.42], [0.77, 1.05, 3.09], [0.01, 3.27, 5.27], [10.49, 10.01, 8.36], [7.74, 3.19, 3.25], [1.55, 2.96, 9.01], [4.11, 11.0, 0.28], [1.75, 10.65, 7.43], [6.98, 3.74, 10.82], [4.75, 2.31, 1.21], [0.83, 4.44, 0.1], [7.16, 3.12, 7.97], [5.52, 4.35, 3.15], [5.38, 6.2, 10.49], [8.45, 0.42, 4.22], [4.24, 6.92, 4.05], [3.36, 0.57, 2.72], [4.92, 1.76, 9.75], [2.21, 6.44, 2.83], [3.86, 7.79, 8.37], [9.04, 2.49, 6.09], [4.48, 9.3, 2.32], [2.87, 7.01, 10.73], [10.61, 6.4, 1.22], [3.76, 4.45, 0.08], [0.09, 7.93, 3.93], [10.36, 3.93, 7.46], [7.93, 6.22, 10.39], [2.98, 4.32, 5.57], [1.22, 8.45, 6.23]], "Si": [[5.13, 7.02, 7.71], [3.6, 2.81, 5.79], [8.01, 1.98, 7.27], [2.48, 7.31, 9.14], [7.88, 4.95, 0.32], [0.96, 10.02, 8.77], [1.15, 10.06, 5.93], [9.1, 10.64, 8.91], [2.16, 0.73, 3.84], [3.48, 10.34, 1.69], [5.21, 1.12, 0.13], [3.36, 3.22, 1.12], [7.11, 4.72, 3.19], [6.66, 7.24, 10.25], [1.01, 2.99, 10.52], [4.02, 6.07, 0.28], [7.2, 0.02, 5.16], [0.19, 7.42, 5.48], [10.68, 4.83, 1.12]], "Y": [[9.74, 2.12, 3.63], [5.18, 5.32, 5.21], [8.64, 1.99, 10.92], [1.35, 4.45, 7.27], [2.88, 1.21, 8.97], [7.99, 9.94, 1.14], [7.91, 8.1, 7.0], [5.68, 2.14, 3.33], [5.56, 3.83, 9.1], [9.45, 9.37, 4.09], [5.71, 8.75, 3.96], [0.16, 0.21, 1.0], [0.77, 7.97, 1.91], [1.38, 4.57, 3.89]]}}, "density": {"method": "The volume that VASP's r²SCAN+rVV10 gave after the learned potential's quench.", "known_error": "It was 4% from the measured density (root mean square) in 45 oxide glasses and dense films.", "g_per_cm3": 3.41}, "thermal_conductivity": {"method": "Calculated by the harmonic theory of Allen and Feldman, in r²SCAN+rVV10 without spin, by our plane-wave PAW DFT code. That relaxed the cell's atoms again at its volume, to 0.003 eV/Å, and found its force constants by perturbation theory, at 500 eV and Γ. They were interpolated to 4×4×4 wavevectors, with the long-ranged forces of the Born charges. A mode's diffusivity sums its couplings to the others by the heat flux, and we gave that sum's delta function a Gaussian's standard deviation of 1.3 meV, which is four spacings of the lower half of the modes. The modes have Bose–Einstein statistics, and the structure is frozen at every temperature. Anharmonicity, the long free paths of sound waves, any electrons' heat and a film's interfaces are left out.", "known_error": "It usually reads low, and it failed its check on films. For about 55 bulk oxide glasses at room temperature, it gave a median 0.8 of the measured value, and 0.65 to 1.1 for eight in ten. About a quarter of those were measured as diffusivities, which we multiplied by our own heat capacities. For 19 oxide and nitride films the median was 0.8 too, but that range was 0.5 to 1.6, and it predicted the changes between one laboratory's films no better than assuming none. In–Zn and In–Ga–Zn oxides read 0.45 to 0.75, and no oxide of Hf or Zr could be checked. Other temperatures are nearly unchecked, and the cold values can be much lower still, as Si₃N₄'s was at 100 K.", "cautions": ["Some of these results are doubtful; see the notes after them."], "at_300_k_w_per_m_k": 0.677, "along_x_y_and_z_at_300_k_w_per_m_k": [0.662, 0.666, 0.702], "by_temperature_w_per_m_k": {"100 K": 0.382, "150 K": 0.502, "200 K": 0.581, "250 K": 0.636, "300 K": 0.677, "400 K": 0.731, "500 K": 0.766, "600 K": 0.788}, "notes_on_the_results": {"cautions": ["In this cell, some interpolated modes away from Γ are imaginary, and are left out."]}}, "dielectric_response": {"method": "Perturbation theory in r²SCAN+rVV10 by our DFT code, on a shifted 2×2×2 mesh, with the ions' part from the harmonic modes at Γ. One soft mode can dominate that part in a cell.", "known_error": "These weren't themselves checked against measurements. In 356 oxide cells both constants were a median 2% above those of a method in VASP, whose static constant erred by about 25% against measured oxides. That one was 1.6 to 1.8 times too high for five of nine films with much La or Zr, and only 0.4 to 0.6 of the four highest measured constants, those of Nb₂O₅, SrTa₂O₆, LaLuO₃ and a bismuth borate.", "electronic_dielectric_constant": 2.78, "static_dielectric_constant": 8.72, "mean_born_charges_e": {"B": 2.12, "O": -1.87, "Si": 3.22, "Y": 3.59}}, "run_times": ["r²SCAN+rVV10 relaxation, perturbation theory with a field and Allen–Feldman sums in our DFT code (97 atoms): 450 s on 16 vCPUs (AMD EPYC)."]}